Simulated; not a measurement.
{"film": "amorphous In–Ga oxide (In:Ga = 1:2)", "defect": "an oxygen vacancy", "method": "Plane-wave PAW DFT in VASP 6.6.1, with the potentials In_d, Ga_d_GW, Zn, O and H, at 450 eV, in a periodic amorphous cell of about 72 metal atoms, made self-consistent at the one k-point (¼, ¼, ¼). Each run begins with a rough one in PBEsol, which in a charged cell gives a BRMIX warning, as it starts from neutral atoms. Every run is a single point at a structure that r²SCAN relaxed in our DFT code, in a cell that a learned potential had quenched. A defect's structure is a minimum from a search about one site. It needn't be the lowest there, nor its charge the stable one. The cell has one defect for about 100 O, and a uniform background cancels any charge. Its O are matched to the perfect film's by the least movement, which also names any vacant site, and a distance from the defect is from the nearest of that site and its H. r²SCAN and LAK are meta-GGAs, and HSE06 is a screened hybrid. A quadrupole coupling, as NMR sees it, is C_Q = eQV_zz/h, where V_zz is the largest principal value in size of the electric field gradient at the nucleus, with the atoms at rest and no spin. η is that tensor's asymmetry, from 0 to 1, and near 1 the sign of C_Q means little. Q is 2.85783 for ²H, −25.58 for ¹⁷O, 772 for ¹¹⁵In, 107 for ⁷¹Ga and 122 for ⁶⁷Zn, in mb (Pyykkö, Mol. Phys. 116, 1328, 2018), the last good to 8%. The cores are frozen, so their polarisation is left out. The atoms described are any H, any hydroxyl's O, the nearest metal to any H on metal and, where electrons are trapped, the nearby metal or pair of metals whose spheres gain most s electrons in r²SCAN. Beside an H, those must also match the metals that hold the electrons in our DFT code. If that leaves no O or no metal, the most changed one is added, which is that within 4 Å whose 1s level the defect moves most, up or down. In, Ga and Zn count as bonded to O within 2.65, 2.35 and 2.5 Å, and to H within 2.45, 2.2 and 2.25, and H to O within 1.3.", "film's_making": "The film is modelled by 8 cubic, periodic and stoichiometric cells of 180 atoms, with no surface and no hydrogen of their own. A learned potential cooled each from a melt, at 10 K/ps from 1,900 to 700 K, at no pressure. r²SCAN relaxed the cells to zero pressure, though a cube keeps a shear stress of about 1 GPa, and aged them: it put a vacancy (neutral, and +2) or a proton at each O, or a hydride beside each metal atom, relaxed, undid that and relaxed again, and kept any form that was over 0.04 eV lower with no O–O or metal–metal bond. A wider search can still find lower ones. A sputtered or ALD film isn't made so, and its structure may differ.", "known_errors": "Against PySCF's r²SCAN with all electrons in 11 small molecules, the gradients at In, Ga and Zn were on average 10 to 12% too small with the usual potentials, and 2 to 4% with semicore ones, which free the next s and p shells. With either they were about 4% too small at O, and 3% too large at H. In four cells of amorphous InGaZnO₄, semicore potentials raised In's by 10%, Ga's by 9% and Zn's by 4%. No value here is corrected for that. In five defects' cells with the usual potentials, a cutoff of 600 eV or four k-points moved an element's in r²SCAN by under 1% on average. No larger cell was tried, and no second code has repeated a film.", "lab_check": "Against seven measured couplings of Zn, Ga and O in crystalline oxides and hydroxides, r²SCAN's median miss was 20%, which misses our bar of 15%, LAK's 20% and HSE06's 18%. r²SCAN's were 20 to 26% too small at three Ga, 43% at the one Zn, and up to 17% too large at three O. With semicore potentials, which we tried afterwards, its median miss was 18%. We found none at In or H, or in a film.", "series": "Quadrupole couplings: oxygen vacancies in amorphous In–Ga oxide (In:Ga = 1:2)", "cell": {"name": "cell 1, site 140, from a later search", "atoms_with_no_defect": "In24 Ga48 O108", "side_Å": 13.02, "film's_density_g/cm³": 5.82}, "charge": "+2", "metals_about_the_vacant_site_in_the_perfect_film": "InGa2", "atoms_within_4_Å_of_the_defect_or_described_below,_by_their_numbers_in_this_cell,_xyz_in_Å": "the vacant site: 0.00 0.00 0.00; O 168: 0.19 -0.03 1.90; Ga 69: -1.48 0.42 1.43; O 96: -1.94 1.02 -0.32; Ga 24: -0.41 -2.19 -0.19; O 160: -1.93 -1.41 0.76; O 130: 1.42 -1.94 -0.94; In 22: -0.12 2.05 -2.10; O 178: 0.49 -2.63 1.37; O 115: -1.59 -1.68 -1.95; O 125: 1.41 2.70 -0.99; O 121: -0.31 2.53 2.13; In 8: -3.15 -0.64 -0.89; Ga 39: 0.91 1.28 2.96; Ga 37: 0.71 -1.71 2.98; O 111: 0.76 -1.00 -3.32; O 177: -1.57 1.05 -3.08; In 5: 3.46 -0.95 -0.73; Ga 50: -1.03 -0.68 -3.48; In 0: 0.53 3.76 0.62; O 133: 3.73 0.68 0.66; O 134: -2.79 1.14 2.46; O 158: -1.39 3.59 -0.64; Ga 44: -2.88 2.40 -1.19; O 175: 2.20 -0.37 3.31", "about_this_form": ["A wider search in r²SCAN has since found a lower form at this site and charge."], "nuclei": [{"nucleus": "¹⁷O of atom 134", "is": "the most changed O within 4 Å", "neighbours_(and_how_many_O_each_metal_has)": "Ga at 1.82 Å (4 O), Ga at 1.85 Å (4 O), In at 2.16 Å (6 O)", "from_the_defect_Å": 3.89, "in_the_perfect_film": "Ga at 1.85 Å (5 O), Ga at 1.91 Å (6 O), In at 2.07 Å (6 O)", "moved_from_there_Å": 0.06, "in_the_perfect_film_in_r²SCAN": {"C_Q_MHz": 4.59, "η": 0.2}, "C_Q_MHz": {"r²SCAN": 5.98, "LAK": 5.66, "HSE06": 6.18}, "η": {"r²SCAN": 0.32, "LAK": 0.31, "HSE06": 0.33}}, {"nucleus": "⁷¹Ga of atom 69", "is": "the most changed metal within 4 Å", "neighbours": "O at 1.80, 1.82, 1.90 and 1.99 Å; nearest metal Ga at 2.97 Å", "from_the_defect_Å": 2.1, "in_the_perfect_film": "O at 1.86, 1.91, 1.96, 1.96, 2.15 and 2.20 Å; nearest metal Ga at 2.87 Å", "moved_from_there_Å": 0.25, "in_the_perfect_film_in_r²SCAN": {"C_Q_MHz": 29.0, "η": 0.13}, "C_Q_MHz": {"r²SCAN": -29.1, "LAK": -29.3, "HSE06": -30.2}, "η": {"r²SCAN": 0.89, "LAK": 0.9, "HSE06": 0.89}}], "other_atoms_within_4_Å": {"columns": "the atom (and its neighbours), its distance from the defect in Å, C_Q in MHz in the perfect film in r²SCAN, the same here in r²SCAN, LAK and HSE06, and η here in r²SCAN", "rows": ["O 168 (Ga3) 1.91 4.96 -3.33 -3.10 -3.50 0.86", "O 96 (InGa2, was InGa3) 2.21 2.63 -3.63 -3.49 -3.73 0.71", "Ga 24 (5 O) 2.23 -13.6 10.7 10.7 11.1 0.64", "O 160 (In2Ga2) 2.51 -1.79 1.60 1.59 1.64 0.84", "O 130 (In2Ga2) 2.58 3.10 3.96 3.78 4.03 0.81", "In 22 (5 O) 2.93 356 -489 -484 -524 0.16", "O 178 (InGa2) 3.01 4.64 4.76 4.47 4.96 0.28", "O 115 (In2Ga2, was In2Ga) 3.02 4.20 1.89 1.75 2.00 0.79", "O 125 (In2Ga) 3.20 5.34 4.94 4.47 5.25 0.13", "O 121 (In2Ga, was In2Ga2) 3.32 1.50 3.16 2.99 3.31 0.16", "In 8 (6 O) 3.34 244 -285 -283 -301 0.83", "Ga 39 (5 O) 3.35 -35.6 -29.0 -29.1 -30.1 0.59", "Ga 37 (5 O) 3.50 14.0 3.0 3.0 3.1 0.73", "O 111 (Ga3, was InGa3) 3.55 -2.91 5.68 5.24 5.91 0.29", "O 177 (InGa, was InGa2) 3.61 4.57 4.91 4.64 5.10 0.56", "In 5 (5 O) 3.67 267 314 310 328 0.57", "Ga 50 (4 O) 3.69 -15.6 16.0 16.0 16.7 0.46", "In 0 (5 O) 3.84 275 258 255 272 0.10", "O 133 (InGa2) 3.85 5.33 5.59 5.15 5.83 0.49", "O 158 (In3Ga2, was In2Ga2) 3.90 1.18 2.04 2.00 2.05 0.28", "Ga 44 (5 O, was 6 O) 3.94 -26.7 -18.0 -18.3 -18.7 0.80", "O 175 (InGa3, was InGa2) 3.99 -3.86 -3.97 -3.87 -4.04 0.94"]}, "run_times": ["r²SCAN ground state, with core levels and field gradients, in VASP, 2 runs (179 to 180 atoms): 533 to 691 s each on 16 vCPUs (AMD EPYC, Intel Xeon).", "LAK ground state, with core levels and field gradients, in VASP (179 atoms): 893 s on 16 vCPUs (AMD EPYC).", "HSE06 ground state, with core levels and field gradients, in VASP (179 atoms): 3,100 s on 16 vCPUs (Intel Xeon)."]}